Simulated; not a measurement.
{"formula": "Mg4Pd2Sn3", "space_group": "C2/m", "property": "orbital make-up of the electronic states", "method": {"name": "r²SCAN, with Löwdin's projections of the states", "program": "our DFT code", "known_error": "In our tests on 61 crystals, our DFT code and VASP agreed within 0.05 eV on a centre and 1 point on a share nine times in ten, but another choice of orbitals often changes a share by 10 to 60% of itself, and typically moves a centre by 0.1 eV, or by 0.3 for an early metal's d and 0.7 for a metal's p."}, "notes": ["Our DFT code projects the states on free atoms' orbitals, made orthogonal by Löwdin's method, and our own script averages over energy, so counts and shares are approximate.", "A shell's centre is the mean energy of the middle 80% of its filled states, over all its element's atoms, and its marks are the means around their 10% and 90% points. Its count includes its share of the bonds, so a formally empty shell has one too.", "Energies are from the Fermi level, and states are counted down to −12 eV, or −17 for Sn 5s and Sn 5p. A shell may have gaps between its marks, so its centre is a mean and needn't be a level. Weight in a distant band can pull a mark far out, and the centre too.", "Densities of states are of both spins, and are converged to about 5%, except beside narrow peaks and in dips. Those at the Fermi level are averaged over about 0.1 eV, so beside a steep edge they take in its tail.", "The rest of the states lies in shells that aren't named, such as most elements' outer s, or in no orbital, as between the atoms. Most metals' empty p shells aren't projected on, so their neighbours' counts and shares take in part of that weight.", "These states are calculated without spin–orbit coupling, which would split Sn 5p."], "structure": {"cell": {"a": 14.211, "b": 4.504, "c": 5.794, "beta": 94.9}, "sites": [["Mg", "4i", 0.2115, 0, 0.1513], ["Mg", "4i", 0.4142, 0, 0.6465], ["Pd", "4i", 0.405, 0, 0.1346], ["Sn", "2a", 0, 0, 0], ["Sn", "4i", 0.1639, 0, 0.6456]], "relaxed_in": "r²SCAN", "starting_structure": "a calculated one from the Alexandria database"}, "values": {"filled_shells": {"Pd 4d": {"electrons_per_atom": 9.5, "centre_eV": -3.71, "lower_mark_eV": -4.8, "upper_mark_eV": -2.4}, "Sn 5s": {"electrons_per_atom": 1.6, "centre_eV": -7.66, "lower_mark_eV": -9.7, "upper_mark_eV": -2.5}, "Sn 5p": {"electrons_per_atom": 3.4, "centre_eV": -3.11, "lower_mark_eV": -6.1, "upper_mark_eV": -0.7}}, "states_at_the_fermi_level_per_eV_per_atom": 0.35, "mean_states_per_eV_per_atom_in_ranges_from_the_fermi_level": {"−1.5 to 0 eV": 0.32, "−0.3 to 0 eV": 0.33, "0 to 0.3 eV": 0.34, "0 to 1.5 eV": 0.33}, "shares_at_the_fermi_level_percent": {"Sn 5p": 44, "Pd 4d": 12, "Sn 5s": 9, "the rest": 35}, "states_at_the_fermi_level_per_eV_per_atom_of_its_element": {"Pd 4d": 0.19, "Sn 5s": 0.1, "Sn 5p": 0.47}}, "ground_state": {"method": "r²SCAN", "program": "our DFT code", "energy_above_hull_meV_per_atom": 81, "magnetic_order": "none"}, "notes_on_the_results": {"notes": ["Within 1.5 eV of the Fermi level the density of states, per eV and atom and averaged over about 0.1 eV, is highest (0.45) at the lower end of that range. Within 1.5 eV of the Fermi level it is lowest (0.26) at +0.80 eV."]}, "run_times": {"this_property": ["Our DFT code, r²SCAN single point with density of states (9 atoms, 384 k-points, 2,700-point k-mesh for the density of states): 51 s on 16 vCPUs (AMD EPYC)."]}}